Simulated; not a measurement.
{"formula": "LaBS3", "space_group": "Pna2_1", "property": "band gap", "method": {"name": "HSE06, without phonons or spin–orbit coupling, but for the values that name the coupling", "program": "dft", "known_error": "In our tests on 150 semiconductors to which it gave 1 to 4 eV, HSE06 missed the measured gap by 0.3 eV on average, and was up to about 1 eV too narrow in ionic ones."}, "notes": ["HSE06's band edges were sought on its k-mesh, at points where the ground state's bands lie at or near their edges, and where its own levels pointed to a narrower gap. So a place that symmetry doesn't fix is usually taken from those bands, and is only rough.", "Coordinates of k are in the reciprocal axes of the conventional cell."], "values": {"band_gap_eV": 3.47, "gap_type": "indirect, but nearly direct", "valence_top_at": "Γ", "conduction_bottom_at": "near k = (0.33, 0.2, 0)", "least_direct_gap_eV": 3.49, "least_direct_gap_at": "zone-boundary point k = (0, 0.5, 0.5)", "band_gap_with_spin_orbit_eV": 3.46}, "measured": ["Measured: band gap 2.9 eV (powder, diffuse reflectance)."], "structure": {"cell": {"a": 7.805, "b": 6.04, "c": 9.033}, "sites": [["La", "4a", 0.1138, 0.0738, 0], ["B", "4a", 0.1479, 0.5939, 0.1719], ["S", "4a", 0.0052, 0.5896, 0.0149], ["S", "4a", 0.1719, 0.8347, 0.2917], ["S", "4a", 0.2034, 0.8659, 0.7037]], "relaxed_in": "r²SCAN", "starting_structure": "a guess, made by putting other elements into another crystal's structure, and relaxing or resizing it with learned potentials"}, "ground_state": {"method": "r²SCAN", "program": "dft", "energy_above_hull_meV_per_atom": 0, "band_gap_eV": 2.78, "magnetic_order": "none"}, "notes_on_the_results": {"notes": ["The gap with spin–orbit coupling is HSE06's, less the 0.01 eV that the coupling takes from the gap in r²SCAN on this structure."]}, "run_times": {"this_property": ["HSE06 single point with band energies (20 atoms, 36 k-points, bands at 9 k-points): 76 s on 16 vCPUs (AMD EPYC).", "r²SCAN+SOC single point with band energies (20 atoms, 24 k-points, with a search for the band edges over many further k-points): 1.9 min on 16 vCPUs (AMD EPYC).", "Together these used 51 vCPU-minutes.", "Of these, the runs added for a study of the band edges with spin–orbit coupling (methods run: r²SCAN+SOC) used 31 vCPU-minutes.", "A calculation may also rest on runs that weren't added for it."]}}